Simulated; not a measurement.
{"formula": "NaV2Cl8", "space_group": "C2/m", "property": "band gap", "method": {"name": "HSE06, without phonons or spin–orbit coupling", "program": "The DFT code, with its own PAW data", "known_error": "In our tests on 44 magnetic insulators of 3d metals, HSE06 missed the measured gap, mostly an edge of absorption, by 0.7 eV on average, and was usually too wide."}, "notes": ["HSE06 can hold up moments and open a false gap in a compound that is really a metal, as many with one d electron or a mixed valence are.", "The remaining notes are on the crystal's structure and ground state.", "r²SCAN+U+rVV10 can choose the wrong magnetic order, or give one to a crystal that really has none."], "caution": "The crystal's structure or ground state is in some doubt; see the notes after the results.", "values": {"band_gap_eV": 0.23, "gap_type": null, "least_direct_gap_eV": null, "sizes_of_the_largest_moments_within_atomic_spheres_μB": {"V": 1.65}}, "structure": {"cell": {"a": 13.383, "b": 7.366, "c": 6.288, "beta": 95.58}, "sites": [["Na", "2a", 0, 0, 0], ["V", "4i", 0.1789, 0, 0.631], ["Cl", "4i", 0.1716, 0, 0.2815], ["Cl", "4i", 0.3317, 0, 0.7767], ["Cl", "8j", 0.0968, 0.2364, 0.7373]], "relaxed_in": "r²SCAN+U+rVV10 (U = 1 eV on V)", "starting_structure": "a calculated one from the Alexandria database"}, "ground_state": {"method": "r²SCAN+U+rVV10", "program": "dft", "energy_above_hull_meV_per_atom": 99, "band_gap_eV": 0.0, "magnetic_order": "ferromagnetic"}, "notes_on_the_results": {"notes": ["By itself the majority spin has a gap of 0.23 eV, and the minority spin one of 3.57.", "The band edges were sought over the whole zone, but the least direct gap wasn't.", "HSE06's state is the lowest that the DFT code found in a search among other orbitals, spin states and valences, in the ground state's cell and magnetic order.", "It lies 1.3 meV per atom below the state that HSE06 reaches without a search, which has no gap.", "So the result hangs on a very small difference in energy.", "Atoms of V whose moments are alike in size in r²SCAN+U+rVV10, at about 1.33 μB, have from 1.09 to 1.65 μB in it.", "Its electrons have less symmetry than the structure, which wasn't relaxed in that state.", "A distortion would probably widen the gap.", "The search can miss a lower state, and doesn't try orders of the charges or orbitals that need a larger cell.", "The gap is from a k-mesh of 48 points, and changes by under 1% on one of 132.", "The remaining notes are on the crystal's structure and ground state.", "The crystal's relaxation moved far from the starting structure.", "The ground state's Fermi level lies about 0.2 eV below a gap of about 1.4 eV, with 1 hole between them for every 11 atoms.", "The crystal comes out as a metal with its U, which suits insulators: a U favours moments, and an order of charges or orbitals that would open a gap can be missed."]}, "run_times": {"this_property": ["HSE06 single point (11 atoms, 48 k-points, spin-polarised): 68 s on 16 vCPUs (Intel Xeon).", "HSE06 search for a lower state of the electrons (11 atoms, 48 k-points, spin-polarised): 7.5 min on 16 vCPUs (Intel Xeon).", "HSE06 single point with a search for the band edges (11 atoms, 48 k-points, spin-polarised): 47 s on 16 vCPUs (Intel Xeon).", "HSE06 single point with a search for the band edges, on a denser k-mesh (11 atoms, 132 k-points, spin-polarised): 1.8 min on 16 vCPUs (Intel Xeon).", "Together these used 3.0 vCPU-hours."]}}